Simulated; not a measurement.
{"formula": "Nb2GaC", "space_group": "P6_3/mmc", "property": "lattice thermal conductivity", "of": {"temperature_K": 300}, "method": {"name": "the phonons' Boltzmann equation with three-phonon, four-phonon and isotope scattering but none by electrons, and wave-like tunnelling between branches, on forces from r²SCAN", "program": "The DFT code, phono3py 4.13 and FourPhonon 1.3, with our own scripts for the force constants", "known_error": "In our test on six metals, against the lattice's part in published calculations that have the electrons' scattering, three came within 15% and three were about 2 to 4 times too high, and four carbides and nitrides that we checked for their high values were 4 to 9 times too high."}, "notes": ["The crystal is taken as perfectly ordered, and any mixing of its elements on one kind of site, as in a solid solution, would usually lower the conductivity, and greatly if their masses differ widely.", "The conductivity is a mean over directions, for the perfect lattice as it is at 0 K, whether or not that survives to this temperature.", "The force constants were fitted to the forces in 78 randomly displaced supercells, without the long-range forces of Born charges, which need a gap.", "In r²SCAN the crystal has no gap, or one of under 0.1 eV. Heat that electrons carry, which is most of a good metal's, is left out, and so is their scattering of phonons. In our test, InAs, InSb and black phosphorus, whose calculated gaps are under 0.1 eV, came within 13% of their measured conductivities. Cu, TiC and θ-TaN came within 15% of the lattice's part in published calculations that have that scattering, but W was 4 times as high. Al was about 2 to 3.5 times as high as published even without it.", "The strongest bonds set the cubic forces' share, which says little of a loosely held atom.", "The carriers' medians are weighted by the heat that each mode carries, and that of the free path needn't be the product of the other two. These medians follow whichever modes still carry the heat, so more scattering can raise them.", "Branches are counted from the lowest at each wavevector.", "The phonons' mesh has 1,445 wavevectors, and a listed mode's share of the heat is that of all its equivalent wavevectors together. The modes nearest Γ also stand for the longer waves that the mesh misses, so their shares, and those of the lowest frequencies, depend on the mesh.", "Tunnelling between branches is in the conductivity, and is left out of the shares of the heat and of the medians. Tunnelling isn't calculated again for any figure in grains, with one isotope or without four-phonon scattering.", "The grains' walls are taken to scatter every phonon.", "The heat capacity and the diffusivity too are the vibrations' alone.", "The supercells' electrons are smeared by 0.2 eV, which weakens any anomaly that comes from the Fermi surface.", "Wavevectors q are in the reciprocal axes of the conventional cell."], "values": {"conductivity_W_per_m_K": 16, "conductivity_by_axis_W_per_m_K": {"a": 18, "b": 18, "c": 13}, "isotopically_pure_conductivity_W_per_m_K": 17, "conductivity_in_100_nm_grains_W_per_m_K": 9.3, "lattice_thermal_diffusivity_mm2_per_s": 6.9, "isochoric_heat_capacity_MJ_per_m3_K": 2.37, "heat_carriers": {"median_free_path_nm": 38, "median_speed_km_per_s": 3.2, "median_lifetime_ps": 13, "percent_of_heat_capacity_that_carries_half_the_heat": 1.5}, "frequency_below_which_heat_is_carried_cm-1": {"50%": 79, "90%": 212}, "percent_of_heat_by_frequency_cm-1": {"0 to 50": 32, "50 to 75": 16, "75 to 100": 8, "100 to 125": 6, "125 to 150": 8, "150 to 175": 9, "175 to 200": 7, "200 to 225": 9, "225 to 250": 5, "over 250": 1}, "percent_of_heat_by_branch": {"1": 18, "2": 12, "3": 21, "4": 5, "5": 7, "6": 5, "7 to 24": 33}, "modes_that_carry_the_most_heat": [{"branch": 3, "at": "q = (1/17, 0, 0)", "equivalent_wavevectors": 6, "frequency_cm-1": 45, "speed_km_per_s": 5.9, "lifetime_ps": 140, "percent_of_heat": 8.9}, {"branch": 1, "at": "q = (1/17, 0, 1/5)", "equivalent_wavevectors": 12, "frequency_cm-1": 30, "speed_km_per_s": 3.5, "lifetime_ps": 130, "percent_of_heat": 4.5}, {"branch": 3, "at": "q = (1/17, 0, 1/5)", "equivalent_wavevectors": 12, "frequency_cm-1": 58, "speed_km_per_s": 6.3, "lifetime_ps": 37, "percent_of_heat": 4.3}, {"branch": 1, "at": "q = (1/17, 0, 0)", "equivalent_wavevectors": 6, "frequency_cm-1": 29, "speed_km_per_s": 3.8, "lifetime_ps": 130, "percent_of_heat": 3.5}, {"branch": 3, "at": "q = (0, 0, 1/5)", "equivalent_wavevectors": 2, "frequency_cm-1": 30, "speed_km_per_s": 6.1, "lifetime_ps": 190, "percent_of_heat": 2.9}, {"branch": 2, "at": "q = (1/17, 0, 1/5)", "equivalent_wavevectors": 12, "frequency_cm-1": 35, "speed_km_per_s": 3.9, "lifetime_ps": 58, "percent_of_heat": 2.6}, {"branch": 2, "at": "q = (1/17, 0, 0)", "equivalent_wavevectors": 6, "frequency_cm-1": 31, "speed_km_per_s": 4.2, "lifetime_ps": 54, "percent_of_heat": 1.8}, {"branch": 1, "at": "q = (1/17, 0, 2/5)", "equivalent_wavevectors": 12, "frequency_cm-1": 40, "speed_km_per_s": 3.3, "lifetime_ps": 66, "percent_of_heat": 1.7}], "heat_capacity_weighted_anharmonic_linewidth_percent_of_frequency": 0.72, "cubic_forces_at_classical_thermal_displacements_percent_of_harmonic": 13, "four_phonon_percent_of_heat_carrying_phonons_scattering": 5, "tunnelling_percent_of_conductivity": 1}, "structure": {"cell": {"a": 3.139, "c": 13.551}, "sites": [["Nb", "4f", "1/3", "2/3", 0.59], ["Ga", "2c", "1/3", "2/3", 0.25], ["C", "2a", 0, 0, 0]], "relaxed_in": "r²SCAN", "starting_structure": "a calculated one from the Materials Project"}, "ground_state": {"method": "r²SCAN", "program": "dft", "energy_above_hull_meV_per_atom": 0, "magnetic_order": "none"}, "notes_on_the_results": {"notes": ["The conductivity would be 5% higher without four-phonon scattering, and 3% lower in the relaxation-time approximation.", "Our own correction for the longest sound waves, which phono3py's mesh samples poorly, gives 12% of the conductivity.", "A separate calculation of its harmonic spectrum, by frozen waves, found no imaginary mode at its own wavevectors."]}, "run_times": {"this_property": ["Drawing of randomly displaced supercells: 1 s on 4 vCPUs (Intel Xeon).", "r²SCAN single point, 82 runs: from 11 s (24 atoms, 50 k-points) to 2.0 min (40 atoms, 105 k-points) on 16 vCPUs, summing to 46 min.", "phono3py and FourPhonon, phonon Boltzmann transport with three-phonon scattering and randomly sampled four-phonon processes, after a fit of force constants to given forces (8 atoms, 1,445 three-phonon q-points): 2.1 min on 16 vCPUs (AMD EPYC).", "Together these used 13 vCPU-hours."]}}